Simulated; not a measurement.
{"formula": "La3Pt8Ga", "space_group": "R3m", "property": "optical response and colour of a metal", "method": {"name": "r²SCAN", "program": "dft", "known_error": "In our tests on 21 metals, its reflectance near 633 nm missed the measured one by 4 percentage points in the median, but by 19 to 28 in copper, TiN and AuAl₂, and in an earlier test by 38 in VN."}, "notes": ["The spectrum is that of independent particles, without local fields or spin–orbit coupling. The free electrons' damping isn't calculated, but taken as 0.1 eV. The transitions between bands are smeared by 0.1 eV, and their lifetimes, which would smooth peaks and dips, are left out.", "A reflectance is a flat surface's at normal incidence, and the colour is that of its mirror reflection in daylight. They and ε are means over polarisations. The film is free-standing and has that mean ε, and the sunlight is AM1.5G. The sphere is far smaller than the wavelength, and a value for a range is a mean over photon energy.", "r²SCAN misplaces the f levels of La, so the transitions from or to them are unreliable.", "The lowest plasmon is taken as the first energy at which ε₁ rises through zero with an ε₂ under 2, or under 5 if that zero is sharp. The strongest peak of energy loss can lie far higher. Over 8 eV ε₁ often grazes zero, so the plasmon can be many eV wide, and another zero could have counted. Its energy hasn't been tested against measurement."], "values": {"unscreened_plasma_energy_of_free_electrons_eV": 3.01, "least_unscreened_plasma_energy_over_polarisations_eV": 2.95, "polarisation_of_plasmon_and_onset": "none, as they are those of the mean ε", "lowest_plasmon_eV": 12.03, "interband_onset_eV": null, "reflectance_percent": {"450 nm": 53, "550 nm": 54, "633 nm": 52, "650 nm": 51}, "permittivity_at_633_nm": {"ε1": 7.7, "ε2": 23}, "interband_ε2": {"0.5 eV": 70, "0.75 eV": 38, "1 eV": 25, "1.25 eV": 22, "1.5 eV": 22, "2 eV": 23, "3 eV": 17, "5 eV": 9.2}, "colour_CIELAB": {"L*": 78, "a*": -2, "b*": 1, "C*": 2}, "sunlight_absorbed_by_an_opaque_piece_percent": 45, "daylight_through_a_10_nm_film_percent": 19, "width_of_hyperbolic_range_eV": 0.0, "absorption_of_a_small_sphere_in_water_um2_per_um3": {"400 to 700 nm": 12, "700 to 1350 nm": 5.3}, "mean_interband_ε2_from_800_to_2500_nm": 32}, "structure": {"cell": {"a": 5.515, "c": 26.873}, "sites": [["La", "3a", 0, 0, 0], ["La", "3a", 0, 0, 0.1315], ["La", "3a", 0, 0, 0.5248], ["Pt", "3a", 0, 0, 0.3197], ["Pt", "3a", 0, 0, 0.8212], ["Pt", "9b", 0.164, 0.836, 0.4054], ["Pt", "9b", 0.1685, 0.8315, 0.9036], ["Ga", "3a", 0, 0, 0.6631]], "relaxed_in": "r²SCAN", "starting_structure": "a calculated one from the Alexandria database"}, "ground_state": {"method": "r²SCAN", "program": "dft", "energy_above_hull_meV_per_atom": 59, "magnetic_order": "none"}, "notes_on_the_results": {"notes": ["The free electrons' plasma energy is 3.01 eV (3.0 across c and 2.9 along c). The mean ε₁ first rises through zero at 1.04 eV, but with an ε₂ of 25 that is too damped to count as a plasmon. The lowest zero that is sharp, or has little loss, is the plasmon at 12.03 eV.", "The mean ε₂ of the transitions between bands is already over 1 at 0.3 eV, the lowest energy that is looked at, so no onset is given. A clear window, in which it stays under 1 just above the plasmon, is looked for only where the plasmon lies under 5 eV.", "The absorption of a small sphere of it in water has no strong, clear peak between 0.5 and 5 eV, but rises to 54 μm² per μm³ by 5 eV. The sphere's plasmon needs ε₁ near −3.5 and a small ε₂.", "From 2.63 eV to 2.95 eV, ε₁ is negative for one polarisation and positive for another, and that is the widest of several such stretches. But to count as hyperbolic it has to be larger in size than ε₂ in both, and no such range is 0.05 eV wide. Within that stretch it comes nearest at 2.86 eV, where ε is −1.4 + 17i across c and 1.4 + 18i along c."]}, "run_times": {"this_property": ["r²SCAN single point with independent-particle optics (12 atoms, 256 k-points, 241 bands, k·p interpolation between the k-points): 2.9 min on 4 vCPUs (AMD EPYC)."]}}